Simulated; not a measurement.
{"formula": "ZnFe4F12", "space_group": "C2/m", "property": "altermagnetism and spin splitting", "method": {"name": "r²SCAN+U (U = 2.5 eV on Fe)", "program": "dft", "known_error": "Its classing of a given order agreed with a second analysis for all 137 antiferromagnets in our tests, so it is as sure as the calculated order and structure."}, "notes": ["The remaining notes are on the crystal's structure and ground state.", "In our tests on five chlorides and bromides, the gap in r²SCAN with a U was up to 1.5 eV too narrow. We have tested no fluoride, whose gap may be several eV too narrow.", "r²SCAN+U can choose the wrong magnetic order, or give one to a crystal that really has none."], "structure": {"cell": {"a": 10.426, "b": 7.648, "c": 7.387, "beta": 130.47}, "sites": [["Zn", "2a", 0, 0, 0], ["Fe", "4e", 0.25, 0.25, 0], ["Fe", "4f", 0.25, 0.25, 0.5], ["F", "4i", 0.2263, 0, 0.0805], ["F", "4i", 0.2986, 0, 0.5065], ["F", "8j", 0.0215, 0.2032, 0.203], ["F", "8j", 0.1958, 0.195, 0.6956]], "relaxed_in": "r²SCAN+U (U = 2.5 eV on Fe)", "starting_structure": "a calculated one from the Alexandria database"}, "values": {"is_altermagnet": false, "largest_spin_moment_within_a_sphere_μB": 4.05, "best_other_order_less_best_altermagnet_meV_per_magnetic_atom": -13}, "ground_state": {"method": "r²SCAN+U", "program": "dft", "energy_above_hull_meV_per_atom": 56, "magnetic_order": "antiferromagnetic"}, "notes_on_the_results": {"notes": ["In the calculated order, spins are opposed in all of the Fe1–Fe2 pairs at 3.69 Å and in all of the Fe1–Fe1 pairs at 3.82 Å. An element's sites are numbered as they come in the structure. The real crystal's pattern can be another.", "It isn't an altermagnet, since a translation takes one spin's atoms to the other's, which makes the two spins' bands the same at every k-point. Of the orders that were searched, the best altermagnet lies 13 meV per Fe higher. That compares the best order of each sort on the structure and k-points of the search's rougher runs, and so leaves out what each gains by relaxing."]}}